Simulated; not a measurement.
{"formula": "NiCoF4", "space_group": "Cmmm", "property": "refractive index and optical absorption", "method": {"name": "r²SCAN+U by independent particles, moved to HSE06's gap, without excitons, local fields, phonons or spin–orbit coupling", "program": "dft", "known_error": "We have no test on magnets, and in our tests on 54 other crystals with direct gaps over 1.2 eV, it missed the refractive index measured below the gap by 3% on average."}, "notes": ["In a magnet one shift for all transitions is crude, and those within an ion's own shell, which colour many such crystals, are missing.", "The onsets share the error of HSE06's gap. In our tests on 44 magnetic insulators of 3d metals, HSE06 missed the measured gap, mostly an edge of absorption, by 0.7 eV on average, and was usually too wide.", "Coordinates of k are in the reciprocal axes of the conventional cell.", "The remaining notes are on the crystal's structure and ground state.", "In our tests on five chlorides and bromides, the gap in r²SCAN with a U was up to 1.5 eV too narrow. We have tested no fluoride, whose gap may be several eV too narrow.", "r²SCAN+U can choose the wrong magnetic order, or give one to a crystal that really has none."], "values": {"refractive_index_at_long_wavelengths": 1.55, "electronic_permittivity": 2.41, "refractive_index_at_589_nm": 1.56, "refractive_index_at_589_nm_by_polarisation": {"along a": 1.56, "along b": 1.56, "along c": 1.58}, "birefringence_at_long_wavelengths": 0.023, "birefringence_at_589_nm": 0.023, "abbe_number": 64, "onset_of_direct_absorption_at_1_per_μm_eV": 6.0, "onset_above_band_gap_eV": 1.15, "onset_of_direct_absorption_at_10_per_μm_eV": 6.14, "direct_absorption_at_589_nm_per_μm": 0, "efficiency_of_an_ideal_solar_cell_0.5_μm_thick_by_direct_absorption_percent": 0.0}, "structure": {"cell": {"a": 6.607, "b": 6.631, "c": 3.127}, "sites": [["Ni", "2a", 0, 0, 0], ["Co", "2c", 0.5, 0, 0.5], ["F", "4g", 0.3013, 0, 0], ["F", "4j", 0, 0.1943, 0.5]], "relaxed_in": "r²SCAN+U (U = 2.4 eV on Ni and 2.3 eV on Co)", "starting_structure": "a calculated one from the Alexandria database"}, "ground_state": {"method": "r²SCAN+U", "program": "dft", "energy_above_hull_meV_per_atom": 1, "magnetic_order": "ferrimagnetic"}, "notes_on_the_results": {"notes": ["Every transition is moved up by 1.12 eV, which makes the least direct gap 4.98 eV, as in HSE06. The band gap in HSE06 is 4.84 eV, and without a phonon or the flip of a spin nothing is absorbed between the two.", "The transition across r²SCAN+U's least direct gap, at the zone-boundary point k = (0.5, 0.5, 0.5), is forbidden or nearly so: its Kane energy 2|p|²/m is under 0.01 eV. No transition at that point up to 3.0 eV higher has a mean Kane energy of 1 eV.", "Direct absorption that is under 1 per μm, but can still matter in a thick piece, begins at the least direct gap of 4.98 eV.", "The polarisations' onsets lie close together: their spread, from where one reaches 1 per μm to where all do, is 0.01 eV.", "Up to 12 eV, the mean ε₂, smoothed, has peaks of 0.66 at 6.4 eV, 0.77 at 7.0 eV, 1.9 at 9.6 eV and 1.7 at 10.7 eV."]}, "run_times": {"this_property": ["HSE06 single point with band energies (6 atoms, 64 k-points, bands at 1 k-point, spin-polarised): 10 s on 16 vCPUs (AMD EPYC).", "r²SCAN+U single point with independent-particle optics, 2 runs (6 atoms, 512 k-points, spin-polarised): 44 s (1 k-point for the optics, 21 empty bands) and 3.1 min (27 empty bands) on 4 vCPUs (AMD EPYC).", "Together these used 18 vCPU-minutes."]}}